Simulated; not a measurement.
{"formula": "Ca2CeVO6", "space_group": "P2_1/c", "property": "orbital make-up of the electronic states", "method": {"name": "r²SCAN+U (U = 1 eV on Ce and 1 eV on V), with Löwdin's projections of the states", "program": "dft", "known_error": "We haven't tested it with a U on an f shell, and without a U another choice of orbitals often changes a share by 10 to 60% of itself, and typically moves a centre by 0.1 eV, or by 0.3 for an early metal's d and 0.7 for a metal's p."}, "notes": ["The DFT code projects the states on free atoms' orbitals, made orthogonal by Löwdin's method, and our own script averages over energy, so counts and shares are approximate.", "A shell's centre is the mean energy of the middle 80% of its filled states, over all its element's atoms, and its marks are the means around their 10% and 90% points. Its count includes its share of the bonds, so a formally empty shell has one too.", "What a shell has below the lowest energy that is counted, as in the 2s bands of N, O and F, is left out, so its count can be short.", "Energies are from the valence-band top, and states are counted down to −12 eV. A shell may have gaps between its marks, so its centre is a mean and needn't be a level. Weight in a distant band can pull a mark far out, and the centre too.", "The U lowers the filled states of the shell that it acts on and raises the empty ones, so these figures depend on its size.", "The shares of the highest filled and the lowest empty state are means over any states that are degenerate with them. Those within 0.3 eV can differ, since a flatter band nearby can outweigh that state.", "The rest of the states lies in shells that aren't named, such as most elements' outer s, or in no orbital, as between the atoms. Most metals' empty p shells aren't projected on, so their neighbours' counts and shares take in part of that weight.", "The empty d shell of Ca is projected on for the shares, and not for the counts.", "The d shells of Ca and Ce are wide enough to take in part of the neighbours' states, so their weight in the filled states can be too high.", "These states are calculated without spin–orbit coupling, which would split Ce 4f.", "The remaining notes are on the crystal's structure and ground state.", "r²SCAN+U can choose the wrong magnetic order, or give one to a crystal that really has none.", "A U can give moments to a compound with one d electron that really has none, as it does the metal SrVO₃, and VO₂, whose ions really pair."], "caution": "The crystal's structure or ground state is in some doubt; see the notes after the results.", "structure": {"cell": {"a": 5.551, "b": 5.791, "c": 9.683, "beta": 124.97}, "sites": [["Ca", "4e", 0.2652, 0.0546, 0.746], ["Ce", "2a", 0, 0, 0], ["V", "2d", 0.5, 0, 0.5], ["O", "4e", 0.1683, 0.0444, 0.2777], ["O", "4e", 0.2667, 0.6896, 0.0525], ["O", "4e", 0.3809, 0.2165, 0.0661]], "relaxed_in": "r²SCAN+U (U = 1 eV on Ce and 1 eV on V)", "starting_structure": "a calculated one from the Alexandria database"}, "values": {"filled_shells": {"Ce 5d": {"electrons_per_atom": 1.5, "centre_eV": -3.9, "lower_mark_eV": -5.0, "upper_mark_eV": -2.2}, "Ce 4f": {"electrons_per_atom": 0.9, "centre_eV": -2.33, "lower_mark_eV": -3.9, "upper_mark_eV": -1.2}, "V 3d": {"electrons_per_atom": 2.9, "centre_eV": -3.37, "lower_mark_eV": -4.9, "upper_mark_eV": 0.0}, "O 2p": {"electrons_per_atom": 5.0, "centre_eV": -3.05, "lower_mark_eV": -4.7, "upper_mark_eV": -1.7}}, "shares_within_0.3_eV_of_the_valence_band_top_percent": {"V 3d": 65, "O 2p": 24, "Ce 4f": 5, "Ce 5d": 2, "Ca 3d": 2, "the rest": 2}, "shares_within_0.3_eV_of_the_conduction_band_bottom_percent": {"Ce 4f": 68, "V 3d": 26, "O 2p": 4, "Ce 5d": 1, "Ca 3d": 1, "the rest": 1}, "shares_of_the_highest_filled_state_percent": {"V 3d": 63, "O 2p": 26, "Ce 4f": 6, "Ca 3d": 2, "Ce 5d": 1, "the rest": 2}, "shares_of_the_lowest_empty_state_percent": {"Ce 4f": 53, "V 3d": 39, "O 2p": 5, "Ca 3d": 1, "the rest": 1}}, "ground_state": {"method": "r²SCAN+U", "program": "dft", "energy_above_hull_meV_per_atom": 99, "magnetic_order": "antiferromagnetic"}, "notes_on_the_results": {"notes": ["The remaining notes are on the crystal's structure and ground state.", "The electrons with a U may settle in several states, and this is the lowest that a search found in this cell."]}, "run_times": {"this_property": ["r²SCAN+U single point with density of states, 2 runs (40 atoms, 36 k-points, 7×7×7 k-mesh for the density of states, spin-polarised): 4.3 to 4.8 min each on 16 vCPUs (Intel Xeon).", "Of these, the runs added for the analysis of the shells (methods run: r²SCAN+U) used 69 vCPU-minutes.", "Of these, the runs added for the analysis of the band edges (methods run: r²SCAN+U) used 76 vCPU-minutes.", "A calculation may also rest on runs that weren't added for it."]}}